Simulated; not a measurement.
{"conductor": "Ru (hcp)", "boundary": "(32-52) twin boundary", "disorientation_deg": 31, "series": ["The resistance of grain boundaries in Ru (hcp): twins by 180° about the boundary's normal", "The resistance of the (32-52) twin boundary in hcp conductors"], "method": "Landauer transmission at zero bias between two semi-infinite perfect crystals, from plane-wave PAW DFT in our DFT code, in r²SCAN, PBEsol and LAK (the meta-GGA of Lebeda, Aschebrock and Kümmel), all on one structure. The junction's potential comes from a slab of 184 atoms, with about 15 Å or more of each crystal, k-points that span 38 Å or more, a Gaussian smearing of 0.1 eV and no search for lower electronic states. The program then solved that slab again with Fermi–Dirac occupations at 300 K, on k-points that it chose for an error of 1% in the resistance (128 inequivalent ones in r²SCAN, where the table of runs counts the first run's). Each crystal's potential comes from a bulk run of its own. The plane waves fade out smoothly around 450 eV in r²SCAN, 360 eV in PBEsol and 570 eV in LAK. The conductance per area, G, is averaged over the electrons' energies at 300 K, with the atoms at rest, and is summed over 316 inequivalent k-points in r²SCAN, which the program refined. With G₁ and G₂ the perfect crystals' ballistic conductances, the specific resistance is 1/G − (1/G₁ + 1/G₂)/2, a formula that takes the arriving electrons' directions to be randomised. 1 fΩ m² is 10⁻¹⁵ Ω m².", "structure_found_by": "The clean boundary is flat, ordered and at 0 K. 1,107 trials on interatomic potentials, ranked by the learned potential PET-MAD, proposed its forms. r²SCAN relaxed the best in a periodic bicrystal, whose boundaries are about 12 Å apart, and this is the lowest that ended soundly, or the simplest that ties with it. It was then set between two perfect crystals at r²SCAN's lattice, which were held at the offset of that bicrystal's grains, and r²SCAN relaxed the 18 Å between them again, in a slab with about 7 Å or more of each.", "tests": "On 15 ordered grain boundaries in 11 conductors, 25 Å of each crystal in the slab changed the resistance by at most 0.5%. Relaxing a region about 10 Å thicker around each of those boundaries changed its resistance by at most 2%. As a second code, SIESTA with TBtrans repeated 200 of our smaller ordered boundaries in PBEsol, on the same structures and by the same formula. Of those, 95 had a guest, and 183 were drawn at random. It gave no result on 2 more. Our DFT code's whole resistance differed from SIESTA's by a median 1.3%, and by at most 20%.", "lab_check": "This method missed its lab check. As a share of what measured polycrystals show for each boundary crossed, which is itself uncertain by up to twofold, the median resistance of clean coincidence boundaries was about 90% in Al, 20% in Cu and 20% in Ni. Against less certain measurements it was about 50% in Au and 80% in Mo. Aluminium's coherent twin resisted 9 times as much as in its one measurement, in each of two programs. Earlier studies by this method missed too, as real boundaries in bulk metals resisted more than the calculated ones.", "results": {"r²SCAN": {"specific_resistance_fOhm_m2": 0.733, "conductance_per_fOhm_m2": 0.7227, "perfect_crystal's_ballistic_conductance_per_fOhm_m2": 1.54, "percent_of_channels_reflected": 53.0, "program's_estimate_of_the_k_sum's_error_in_the_conductance_percent": 0.9}, "PBEsol": {"specific_resistance_fOhm_m2": 0.735, "conductance_per_fOhm_m2": 0.72, "perfect_crystal's_ballistic_conductance_per_fOhm_m2": 1.53, "percent_of_channels_reflected": 53.0, "program's_estimate_of_the_k_sum's_error_in_the_conductance_percent": 0.9}, "LAK": {"specific_resistance_fOhm_m2": 0.74, "conductance_per_fOhm_m2": 0.7201, "perfect_crystal's_ballistic_conductance_per_fOhm_m2": 1.54, "percent_of_channels_reflected": 53.3, "program's_estimate_of_the_k_sum's_error_in_the_conductance_percent": 0.9}}, "range_across_methods_as_percent_of_their_mean": 0.8, "resistivity_that_one_such_boundary_across_a_line_every_10_nm_would_add_uOhm_cm": {"r²SCAN": 7.33, "PBEsol": 7.35, "LAK": 7.4}, "copper_calculated_likewise": {"boundary": "Σ5 (210)[001] symmetric tilt boundary", "specific_resistance_fOhm_m2": {"r²SCAN": 0.142, "PBEsol": 0.14, "LAK": 0.146}, "this_boundary's_over_that": {"r²SCAN": 5.2, "PBEsol": 5.2, "LAK": 5.1}}, "the_boundary": {"about": "In r²SCAN, for the clean boundary in the periodic bicrystal. A bond joins atoms within 3.24 Å. An atom is disturbed if its neighbours lie, as a root mean square, over a tenth of the shortest bond from their places in either grain.", "lattice_constants_A": [2.704, 2.704, 4.262], "energy_J_m2": 2.035, "excess_volume_A3_per_A2": 0.29, "repeat's_area_A2": 51.8, "the_boundary's_plane_is": "no mirror or glide plane", "disturbed_atoms_per_nm2": 32.8, "net_bonds_missing_per_nm2": 21.2, "shortest_distances_A": {"bicrystal": {"Ru–Ru": 2.34}, "bulk": {"Ru–Ru": 2.64}}}, "its_electrons": {"method": "r²SCAN", "percent_reflected_at_0.15_eV_below_the_Fermi_level_at_it_and_0.15_eV_above": [52, 53, 54], "least_and_most_Bader_charge_e": {"between_the_crystals": {"Ru": [-0.06, 0.03]}, "in_the_lower_crystal": {"Ru": 0.0}}}, "structure": {"repeat_in_the_plane_A": [[5.0477, 0.0, 0.0], [0.7467, 10.2643, 0.0]], "lower_crystal": {"fills_the_heights_below_A": 2.771, "vectors_A": [[5.0477, 0.0, 0.0], [0.7467, 10.2643, 0.0], [-2.1729, -4.1163, 0.521]], "atoms_A": [["Ru", 3.847, 1.895, 5.81], ["Ru", 1.324, 1.538, 6.504]]}, "atoms_between_A": [["Ru", 4.948, 9.823, 2.857], ["Ru", 3.127, 1.949, 3.203], ["Ru", 2.771, 5.709, 3.382], ["Ru", 1.697, 8.089, 3.726], ["Ru", 0.604, 1.588, 3.898], ["Ru", 4.572, 3.983, 4.251], ["Ru", 4.221, 7.732, 4.421], ["Ru", 3.15, 10.114, 4.76], ["Ru", 2.051, 3.624, 4.941], ["Ru", 0.98, 6.014, 5.302], ["Ru", 5.672, 9.764, 5.456], ["Ru", 3.845, 1.892, 5.789], ["Ru", 3.503, 5.653, 6.01], ["Ru", 2.435, 8.042, 6.353], ["Ru", 1.328, 1.529, 6.47], ["Ru", 5.288, 3.918, 6.827], ["Ru", 4.956, 7.68, 7.041], ["Ru", 3.88, 10.058, 7.383], ["Ru", 2.764, 3.585, 7.547], ["Ru", 1.691, 5.948, 7.914], ["Ru", 1.348, 9.722, 8.06], ["Ru", 4.566, 1.842, 8.372], ["Ru", 4.222, 5.609, 8.605], ["Ru", 3.129, 7.981, 8.943], ["Ru", 2.066, 1.498, 9.046], ["Ru", 0.938, 3.854, 9.433], ["Ru", 0.655, 7.643, 9.58], ["Ru", 4.559, 9.952, 9.993], ["Ru", 3.415, 3.488, 10.16], ["Ru", 2.571, 5.926, 10.645], ["Ru", 2.005, 9.646, 10.673], ["Ru", 0.251, 1.727, 10.829], ["Ru", 5.143, 6.372, 11.501], ["Ru", 2.699, 1.363, 11.584], ["Ru", 1.337, 4.0, 11.917], ["Ru", 3.437, 8.279, 12.183], ["Ru", 3.764, 4.511, 12.591], ["Ru", 0.883, 8.62, 12.881], ["Ru", 4.76, 2.136, 13.063], ["Ru", 1.957, 6.256, 13.303], ["Ru", 2.28, 2.468, 13.768], ["Ru", 3.382, 0.073, 13.857], ["Ru", 4.503, 6.583, 14.059], ["Ru", 0.502, 4.215, 14.49], ["Ru", 0.818, 0.427, 14.627], ["Ru", 2.664, 8.32, 14.845], ["Ru", 3.024, 4.576, 15.132], ["Ru", 4.095, 2.19, 15.588], ["Ru", 5.194, 8.657, 15.604], ["Ru", 1.229, 6.303, 15.993], ["Ru", 1.575, 2.528, 16.238], ["Ru", 2.66, 0.123, 16.492], ["Ru", 3.744, 6.663, 16.687], ["Ru", 4.818, 4.276, 17.07], ["Ru", 0.139, 0.48, 17.209], ["Ru", 1.951, 8.369, 17.538], ["Ru", 2.296, 4.617, 17.753], ["Ru", 3.375, 2.217, 18.114], ["Ru", 4.473, 8.731, 18.235], ["Ru", 0.503, 6.351, 18.596], ["Ru", 0.851, 2.576, 18.804], ["Ru", 1.931, 0.183, 19.124], ["Ru", 3.027, 6.702, 19.291], ["Ru", 4.098, 4.31, 19.655], ["Ru", 4.451, 0.54, 19.828], ["Ru", 1.222, 8.423, 20.158], ["Ru", 1.575, 4.669, 20.344], ["Ru", 2.651, 2.277, 20.702]], "upper_crystal": {"fills_the_heights_above_A": 20.778, "vectors_A": [[-5.0477, 0.0, 0.0], [-0.7467, -10.2643, 0.0], [2.1729, 4.1163, 0.521]], "atoms_A": [["Ru", 1.947, 8.37, 17.565], ["Ru", 4.471, 8.726, 18.26]]}}, "run_times": ["r²SCAN relaxation between two leads, in our DFT code (122 atoms): 20 s on one H200.", "r²SCAN transmission in our DFT code (184 atoms): 586 s on one H200.", "PBEsol transmission in our DFT code (184 atoms): 445 s on one H200.", "LAK transmission in our DFT code (184 atoms): 2,046 s on one H200."]}